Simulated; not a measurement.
{"formula": "Sr2Fe(CO3)F5", "space_group": "P2_1/c", "property": "band gap and magnetic moments under pressure", "method": {"name": "r²SCAN+U (U = 2.5 eV on Fe), from cells of slightly less and more volume with the shape and atoms relaxed, at 0 K", "program": "dft", "known_error": "In our tests of r²SCAN on nine mostly stiff crystals without moments, the gap's dE/d ln V was on average 1.0 eV from the measured one and its dE/dP 7 meV per GPa, though a soft crystal's error per GPa can be many times that, and those tests say nothing of a magnet's slopes."}, "notes": ["The remaining notes are on the crystal's structure and ground state.", "In our tests on five chlorides and bromides, the gap in r²SCAN with a U was up to 1.5 eV too narrow. We have tested no fluoride, whose gap may be several eV too narrow.", "r²SCAN+U can choose the wrong magnetic order, or give one to a crystal that really has none."], "structure": {"cell": {"a": 5.539, "b": 8.799, "c": 13.728, "beta": 105.53}, "sites": [["Sr", "4e", 0.1913, 0.1095, 0.4028], ["Sr", "4e", 0.1923, 0.6386, 0.4147], ["Fe", "4e", 0.3143, 0.629, 0.6735], ["C", "4e", 0.3129, 0.1247, 0.6351], ["O", "4e", 0.083, 0.1213, 0.5817], ["O", "4e", 0.3555, 0.1303, 0.7323], ["O", "4e", 0.4906, 0.1225, 0.5918], ["F", "4e", 0.0245, 0.1294, 0.9313], ["F", "4e", 0.1738, 0.7122, 0.2369], ["F", "4e", 0.1743, 0.0386, 0.2284], ["F", "4e", 0.3924, 0.7174, 0.0831], ["F", "4e", 0.4152, 0.0132, 0.0837]], "relaxed_in": "r²SCAN+U (U = 2.5 eV on Fe)", "starting_structure": "a calculated one from the Materials Project"}, "values": {"gap_slope_with_pressure_meV_per_GPa": 22.3, "gap_slope_with_log_volume_eV": -1.29, "least_direct_gap_slope_with_log_volume_eV": -1.3, "log_moment_slope_with_log_volume": 0.01, "hydrostatic_bulk_modulus_GPa": 58.1}, "ground_state": {"method": "r²SCAN+U", "program": "dft", "energy_above_hull_meV_per_atom": 0, "band_gap_eV": 2.78, "magnetic_order": "antiferromagnetic"}, "notes_on_the_results": {"notes": ["With 2% less and more volume (steps of 0.02 in ln V), and the shape and atoms relaxed, in the same magnetic order, the pressure changes by +1.20 and −1.12 GPa, which is a bulk modulus of 58.1 GPa. Each 1% of volume changes a by 0.15%, b by 0.54% and c by 0.35%, and the angles too.", "The r²SCAN+U gap changes by +26 meV when squeezed and by −26 meV when stretched, so dE/d ln V is −1.29 eV and dE/dP is 22.3 meV per GPa.", "The gap stays direct, so the least direct gap has nearly the same slope.", "The integral of the spin density's size, which is 0.42 μB per atom, changes by −0.02% when squeezed and by +0.02% when stretched, so d ln m/d ln V is 0.01."]}, "run_times": {"this_property": ["r²SCAN+U relaxation in a fixed cell, 9 runs (48 atoms, 72 k-points, spin-polarised): from 3.5 min (4 steps) to 9.3 min (6 steps) on 16 vCPUs (Intel Xeon), summing to 52 min.", "r²SCAN+U single point with band energies, 3 runs (48 atoms, 72 k-points, bands at 33 k-points, spin-polarised): 3.0 to 4.5 min each on 16 vCPUs, summing to 11 min.", "Together these used 17 vCPU-hours."]}}